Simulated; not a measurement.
{"formula": "Zr2Ni3PtSi4", "space_group": "P-4m2", "property": "Bader charges", "method": {"name": "r²SCAN, with Bader's analysis of the density", "program": "our DFT code", "known_error": "In our tests on over 100 crystals, our DFT code's and VASP's mean charges of an element differed by 0.01 e in the median, and by about 0.3 e at most, in perchlorates, where our DFT code's match a calculation with all the electrons."}, "notes": ["Sites are numbered by element in the order of the structure's list, and are given only where an element's atoms differ by 0.05 e or more.", "A Bader charge is not an oxidation state: in a salt it's usually smaller, and in an alloy it also counts how the atoms share the space.", "Our own script averages the atoms' charges, and gives any maximum of the density on a bond between two like atoms of a non-metal or metalloid to those atoms.", "Electrons between the atoms, as in an electride, count as an atom's unless the density has a maximum there.", "The values leave out spin–orbit coupling."], "structure": {"cell": {"a": 3.883, "c": 9.357}, "sites": [["Zr", "2g", 0, 0.5, 0.263], ["Ni", "1a", 0, 0, 0], ["Ni", "2g", 0, 0.5, 0.6201], ["Pt", "1b", 0.5, 0.5, 0], ["Si", "1c", 0.5, 0.5, 0.5], ["Si", "1d", 0, 0, 0.5], ["Si", "2g", 0, 0.5, 0.8551]], "relaxed_in": "r²SCAN", "starting_structure": "a calculated one from the Alexandria database"}, "values": {"mean_charges_e": {"Zr": 1.7, "Ni": -1.04, "Pt": -1.98, "Si": 0.42}, "charges_of_unlike_sites_e": {"Ni1": -0.31, "Ni2": -1.4, "Si1": 0.34, "Si2": 0.34, "Si3": 0.5}, "mean_basin_volumes_Å3": {"Zr": 13.8, "Ni": 14.1, "Pt": 21.9, "Si": 12.3}}, "ground_state": {"method": "r²SCAN", "program": "our DFT code", "energy_above_hull_meV_per_atom": 15, "magnetic_order": "none"}, "run_times": {"this_property": ["Our DFT code, r²SCAN single point with Bader charges (10 atoms, 648 k-points, spin-polarised): 1.7 min on 16 vCPUs (AMD EPYC)."]}}